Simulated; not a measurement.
{"formula": "Y8PtTe4S3", "space_group": "R-3m", "property": "electric field gradients and quadrupole couplings", "method": {"name": "r²SCAN+rVV10", "program": "dft", "known_error": "In our tests on 74 crystals, 83 quadrupole couplings of various elements lay typically 10% from the measured ones, and within 25% four times in five, though small ones can be far off."}, "notes": ["The gradients are for atoms at rest. Vzz is the tensor's principal value of largest size. A coupling is the size of eQVzz/h, for the isotope's tabulated quadrupole moment Q (Stone, IAEA, INDC(NDS)-0833, 2021). A site's number counts its element's sites in the structure's order.", "Spin–orbit coupling is left out, which can move the gradients at and beside Pt and Te. In our tests it moved some heavy elements' by next to nothing, and Bi's in Bi₂Se₃ by over half."], "caution": "Some of these results are doubtful; see the notes after them.", "values": {"sites": {"Y1": {"Vzz_1e21_V_per_m2": 0.12, "asymmetry": 0.0}, "Y2": {"Vzz_1e21_V_per_m2": -4.06, "asymmetry": 0.12}, "Pt": {"Vzz_1e21_V_per_m2": null}, "Te1": {"Vzz_1e21_V_per_m2": 9.16, "asymmetry": 0.0}, "Te2": {"Vzz_1e21_V_per_m2": 6.97, "asymmetry": 0.06}, "S": {"Vzz_1e21_V_per_m2": 1.52, "asymmetry": 0.7, "Vzz_axis": "at 25° to its shortest bond (to Y)", "isotope": "33S", "quadrupole_coupling_size_MHz": 2.55, "highest_NQR_line_MHz": 1.37}}}, "structure": {"cell": {"a": 8.234, "c": 20.821}, "sites": [["Y", "6c", 0, 0, 0.2642], ["Y", "18h", 0.1649, 0.8351, 0.0705], ["Pt", "3a", 0, 0, 0], ["Te", "3b", 0, 0, 0.5], ["Te", "9d", 0.5, 0, 0.5], ["S", "9e", 0.5, 0, 0]], "relaxed_in": "r²SCAN+rVV10", "starting_structure": "a calculated one from the Alexandria database"}, "ground_state": {"method": "r²SCAN+rVV10", "program": "dft", "energy_above_hull_meV_per_atom": 34, "magnetic_order": "none"}, "notes_on_the_results": {"notes": ["In 10²¹ V/m², Vzz comes out as +13.3 (asymmetry 0.00) at Pt. That isn't given as a value, since it's what is left of large parts that cancel, on which our codes have disagreed.", "By Löwdin's projections, S's p orbital along the axis of Vzz holds 1.56 electrons, and the two across it 1.58 each on average. These counts move charge from anions to cations, so they compare only between sites with like neighbours, and to about 0.03 electron. In our tests an imbalance of under 0.2 electron followed the gradient poorly.", "At Y1, Y2, Te1 and Te2, a coarser mesh of k-points may change the gradient by up to a quarter, or by 0.04 × 10²¹ V/m² where it is small."]}, "run_times": {"this_property": ["r²SCAN+rVV10 single point with electric field gradients, 2 runs (16 atoms): 11 s (6×6×6 k-mesh) and 17 s (8×8×8 k-mesh) on 16 vCPUs (AMD EPYC).", "r²SCAN+rVV10 single point (16 atoms, 8×8×8 k-mesh): 30 s on 16 vCPUs (AMD EPYC).", "Together these used 15 vCPU-minutes."]}}